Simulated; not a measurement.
{"formula": "HgZn2Te3", "space_group": "Cc", "property": "large polarons", "method": {"name": "r²SCAN+rVV10, by Fröhlich's model and Feynman's solution of it, from the band masses, the Born charges and the vibrations at Γ, with the response to a field in r²SCAN", "program": "dft", "known_error": "In our tests on six simple semiconductors and halides, the electrons' coupling lay within 20% of the value that follows from measurements in five (listed by Devreese, arXiv:cond-mat/0004497) and was half of it in CuCl (whose measured phonon we took from memory), and holes, edges of d or f bands and compounds of Pb, Bi or Po weren't tested."}, "notes": ["Spin–orbit coupling is left out. Where an edge is made of the levels of Hg or Te, other than s levels, it can change that carrier's mass severalfold, and the other values change with the mass.", "Masses are in electron masses, at the polar phonons' energy from each band edge, and α is the Fröhlich coupling. The model leaves out short-range forces, which can trap a carrier whatever its α.", "The remaining notes are on the crystal's structure and ground state.", "Without spin–orbit coupling, a narrow gap in r²SCAN+rVV10 of a compound of Sb, Te, Hg or Tl can be too wide as well as too narrow.", "With spin–orbit coupling a gap in r²SCAN+rVV10 is usually too narrow, so it needn't be nearer the real one than the gap without."], "caution": "Some of these results are doubtful; see the notes after them.", "structure": {"cell": {"a": 7.609, "b": 13.22, "c": 7.603, "beta": 109.23}, "sites": [["Hg", "4a", 0, 0.0868, 0], ["Zn", "4a", 0.0021, 0.2538, 0.5027], ["Zn", "4a", 0.0018, 0.417, 0.0013], ["Te", "4a", 0.1088, 0.418, 0.3689], ["Te", "4a", 0.1344, 0.2604, 0.871], ["Te", "4a", 0.1372, 0.0925, 0.3911]], "relaxed_in": "r²SCAN+rVV10", "starting_structure": "a calculated one from the Alexandria database"}, "values": {"electron_frohlich_coupling": null, "electron_polaron_binding_meV": null, "electron_polaron_mass_m_e": null, "hole_frohlich_coupling": null, "hole_polaron_binding_meV": null, "hole_polaron_mass_m_e": null, "mean_longitudinal_polar_phonon_meV": null}, "ground_state": {"method": "r²SCAN+rVV10", "program": "dft", "energy_above_hull_meV_per_atom": 4, "magnetic_order": "none"}, "notes_on_the_results": {"notes": ["A polar vibration is so soft that the coupling depends on small errors in the forces. The lowest polar one lies at 26 cm⁻¹, and its kinetic energy is 63% Hg and 32% Te. Adding (2.5 meV)² to the square of each vibration's energy changes the coupling by more than our limit of 8%.", "ε∞ is 9.30 and ε₀ is 13.4, and 1/ε∞ − 1/ε₀, as a mean over directions, is 0.0330. The longitudinal polar modes that screen most lie between 6 and 25 meV. One mean stands for them only roughly. Of all this, only ε∞ counts as a value.", "Electrons, at Γ: the conductivity mass is 0.073, and α uses ⟨√m⟩² = 0.073. Summed over the polar modes, α is 0.27, and with a mean phonon of 17 meV the length √(ħ/2mω) is 55.6 Å. The polaron is bound by 4.5 meV, and its mass is 0.077. None of these numbers for the electrons counts as a value, since they rest on that soft vibration.", "Holes, at Γ: the conductivity mass is 0.35, and α uses ⟨√m⟩² = 0.39, over 3 bands. Summed over the polar modes, α is 0.61, and with a mean phonon of 17 meV the length √(ħ/2mω) is 24.3 Å. The polaron is bound by 10.3 meV, and its mass is 0.40. With the band's anisotropy, the coupling is taken to add to the polaron's mass as α = 0.72 would in a round band. By direction and band, the masses run from about 0.062 to 1.3 or more, so one mass stands for them only roughly. None of these numbers for the holes counts as a value, since they rest on that soft vibration.", "With so narrow a calculated gap, ε∞ and a light band's mass can be far off, and the polarons' values with them."]}, "run_times": {"this_property": ["r²SCAN+rVV10 finite-difference Γ-point phonons with their ground state (12 atoms, 4×4×4 k-mesh): 4.0 min on 16 vCPUs (AMD EPYC).", "r²SCAN DFPT permittivity and Born charges with their ground state (12 atoms, 4×4×4 k-mesh, further k-points of its own for the field's response): 2.6 min on 16 vCPUs (AMD EPYC).", "r²SCAN+rVV10 single point with band energies (12 atoms, 4×4×4 k-mesh, bands at 105 k-points): 31 s on 16 vCPUs (AMD EPYC).", "Together these used 1.9 vCPU-hours."]}}